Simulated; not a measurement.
{"formula": "HfNTe", "space_group": "Pmmn", "property": "Bader charges", "method": {"name": "r²SCAN+rVV10, with Bader's analysis of the density", "program": "our DFT code", "known_error": "In our tests on over 100 crystals, our DFT code's and VASP's mean charges of an element differed by 0.01 e in the median, and by about 0.3 e at most, in perchlorates, where our DFT code's match a calculation with all the electrons."}, "notes": ["A Bader charge is not an oxidation state: in a salt it's usually smaller, and in an alloy it also counts how the atoms share the space.", "Our own script averages the atoms' charges, and gives any maximum of the density on a bond between two like atoms of a non-metal or metalloid to those atoms.", "Electrons between the atoms, as in an electride, count as an atom's unless the density has a maximum there.", "The values leave out spin–orbit coupling."], "values": {"mean_charges_e": {"Hf": 2.28, "N": -1.74, "Te": -0.54}, "mean_basin_volumes_Å3": {"Hf": 12.0, "N": 14.4, "Te": 43.8}}, "structure": {"origin_choice": 2, "cell": {"a": 3.395, "b": 4.097, "c": 10.091}, "sites": [["Hf", "2a", 0.25, 0.25, 0.0878], ["N", "2b", 0.25, 0.75, 0.0327], ["Te", "2b", 0.25, 0.75, 0.6654]], "relaxed_in": "r²SCAN+rVV10", "starting_structure": "a calculated one from the Alexandria database"}, "ground_state": {"method": "r²SCAN+rVV10", "program": "our DFT code", "energy_above_hull_meV_per_atom": 90, "magnetic_order": "none"}, "run_times": {"this_property": ["Our DFT code, r²SCAN+rVV10 single point with Bader charges (6 atoms, 640 k-points): 26 s on 4 vCPUs (AMD EPYC)."]}}